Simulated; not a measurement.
{"series": "added H (1 for each (1×1) cell), on bare fcc (100) faces of the class: metal", "what_changes": "the material, and with it the slab's cell and thickness", "about": "These values are gathered from the members' own records, and the series may have further members that aren't given here. A pair of members is compared in the methods that have both. The methods disagree on it if two put it in opposite orders, each by more than any stated margin, and it's otherwise too close to tell if one is within that margin. Signs are counted likewise. A percentage is null where the mean size is within the margin. Agreement between methods doesn't show that they're right.", "quantities": [{"quantity": "the mean energy of 1/2 H₂(g) → H(surface), in eV", "methods_and_checks": [{"for": ["bare Ag(100), at 12.0 per nm²", "bare Al(100), at 12.6 per nm²", "bare Au(100), at 11.9 per nm²", "bare Cu(100), at 15.8 per nm²", "bare Ir(100), at 13.6 per nm²", "bare Pd(100), at 13.2 per nm²", "bare Rh(100), at 13.9 per nm²"], "about": "r²SCAN+rVV10, on the lowest structures that a search on learned potentials and DFT's relaxations found. A mean or a change counts from the starting surface. RPBE and rev-vdW-DF2 are single points on the r²SCAN+rVV10 structures and lattice, and of those only rev-vdW-DF2 has dispersion. The cell keeps the untreated lattice, so a modified layer can be strained. Energies have no zero-point, thermal or spin–orbit terms, and none is a barrier. Against measurements, r²SCAN+rVV10 overbound atoms on metals by a mean 12% of their bonds (28% for halogens), where RPBE erred by 5%, and its shifts of levels were off by 38%. Both missed our marks."}, {"for": ["bare Ni(100), at 16.7 per nm²"], "about": "r²SCAN+rVV10, on the lowest structures that a search on learned potentials and DFT's relaxations found. A mean or a change counts from the starting surface. The cell keeps the untreated lattice, so a modified layer can be strained. Energies have no zero-point, thermal or spin–orbit terms, and none is a barrier. Against measurements, r²SCAN+rVV10 overbound atoms on metals by a mean 12% of their bonds (28% for halogens), where RPBE erred by 5%, and its shifts of levels were off by 38%. Both missed our marks."}], "members": [{"member": "bare Ag(100), at 12.0 per nm²", "note": "Back bonds broken in the cell: 22. Added atoms that lie beneath a neighbour: 0. Atoms other than H, N, O, S and halogens that lie over 1.2 Å from the starting places that they best match: 8 Ag (up to 1.5 Å). With so many moved, another matching of the atoms could give far fewer broken and new bonds. New bonds among the surface's own atoms: 8 Ag–Ag. A structure with no broken back bond, and no added atom beneath a neighbour, is within 0.01 eV for each added atom, which is too near to rank.", "r²SCAN+rVV10": 0.18, "RPBE": 0.38, "rev-vdW-DF2": 0.27}, {"member": "bare Al(100), at 12.6 per nm²", "note": "The added atoms lie on the surface, and break none of its back bonds.", "r²SCAN+rVV10": -0.06, "RPBE": 0.14, "rev-vdW-DF2": 0.01}, {"member": "bare Au(100), at 11.9 per nm²", "note": "The added atoms lie on the surface, and break none of its back bonds.", "r²SCAN+rVV10": 0.05, "RPBE": 0.31, "rev-vdW-DF2": 0.14}, {"member": "bare Cu(100), at 15.8 per nm²", "note": "Back bonds broken in the cell: 8. Added atoms that lie beneath a neighbour: 1. Atoms other than H, N, O, S and halogens that lie over 1.2 Å from the starting places that they best match: 4 Cu (up to 1.3 Å). New bonds among the surface's own atoms: 8 Cu–Cu. A structure with no broken back bond, and no added atom beneath a neighbour, is within 0.01 eV for each added atom, which is too near to rank.", "r²SCAN+rVV10": -0.18, "RPBE": 0.06, "rev-vdW-DF2": -0.05}, {"member": "bare Ir(100), at 13.6 per nm²", "note": "The added atoms lie on the surface, and break none of its back bonds.", "r²SCAN+rVV10": -0.82, "RPBE": -0.53, "rev-vdW-DF2": -0.67}, {"member": "bare Ni(100), at 16.7 per nm²", "note": "The added atoms lie on the surface, and break none of its back bonds. Its own record lists a doubt.", "r²SCAN+rVV10": -0.61, "RPBE": -0.37, "rev-vdW-DF2": -0.53}, {"member": "bare Pd(100), at 13.2 per nm²", "note": "The added atoms lie on the surface, and break none of its back bonds. Its own record lists a doubt.", "r²SCAN+rVV10": -0.58, "RPBE": -0.32, "rev-vdW-DF2": -0.47}, {"member": "bare Rh(100), at 13.9 per nm²", "note": "The added atoms lie on the surface, and break none of its back bonds. Its own record lists a doubt.", "r²SCAN+rVV10": -0.61, "RPBE": -0.32, "rev-vdW-DF2": -0.49}], "agreement": {"margin": 0.03, "RPBE against r²SCAN+rVV10": {"on_each_member's_sign": {"agree": 6, "disagree": 2}, "on_each_pair's_order": {"agree": 25, "disagree": 0, "too_close_to_tell": 3}, "mean_difference": 0.247, "mean_absolute_difference_as_percent_of_the_mean_size": 64.1, "mean_absolute_difference_in_changes_between_members_as_percent_of_their_mean_size": 9.4}, "rev-vdW-DF2 against r²SCAN+rVV10": {"on_each_member's_sign": {"agree": 7, "disagree": 0, "too_close_to_tell": 1}, "on_each_pair's_order": {"agree": 25, "disagree": 0, "too_close_to_tell": 3}, "mean_difference": 0.105, "mean_absolute_difference_as_percent_of_the_mean_size": 27.2, "mean_absolute_difference_in_changes_between_members_as_percent_of_their_mean_size": 7.4}}}, {"quantity": "the change of the work function, in eV", "methods_and_checks": [{"for": ["bare Ag(100), at 12.0 per nm²", "bare Cu(100), at 15.8 per nm²"], "about": "r²SCAN+rVV10, on the lowest structures that a search on learned potentials and DFT's relaxations found. A mean or a change counts from the starting surface. RPBE and rev-vdW-DF2 are single points on the r²SCAN+rVV10 structures and lattice, and of those only rev-vdW-DF2 has dispersion. The cell keeps the untreated lattice, so a modified layer can be strained. Energies have no zero-point, thermal or spin–orbit terms, and none is a barrier. Against measurements, r²SCAN+rVV10 overbound atoms on metals by a mean 12% of their bonds (28% for halogens), where RPBE erred by 5%, and its shifts of levels were off by 38%. Both missed our marks. A rebuilt layer's shift of levels depends on the structure that its search ended in, which all the methods share. In 76 such layers a second search moved it by a mean 22% (0.24 eV) in r²SCAN+rVV10, and by up to 2 eV, with a change of sign. It moved 78 plain overlayers' shifts by a mean 4%, and seven of those by 0.05 to 0.5 eV."}, {"for": ["bare Al(100), at 12.6 per nm²", "bare Au(100), at 11.9 per nm²", "bare Ir(100), at 13.6 per nm²", "bare Pd(100), at 13.2 per nm²", "bare Rh(100), at 13.9 per nm²"], "about": "r²SCAN+rVV10, on the lowest structures that a search on learned potentials and DFT's relaxations found. A mean or a change counts from the starting surface. RPBE and rev-vdW-DF2 are single points on the r²SCAN+rVV10 structures and lattice, and of those only rev-vdW-DF2 has dispersion. The cell keeps the untreated lattice, so a modified layer can be strained. Energies have no zero-point, thermal or spin–orbit terms, and none is a barrier. Against measurements, r²SCAN+rVV10 overbound atoms on metals by a mean 12% of their bonds (28% for halogens), where RPBE erred by 5%, and its shifts of levels were off by 38%. Both missed our marks."}, {"for": ["bare Ni(100), at 16.7 per nm²"], "about": "r²SCAN+rVV10, on the lowest structures that a search on learned potentials and DFT's relaxations found. A mean or a change counts from the starting surface. The cell keeps the untreated lattice, so a modified layer can be strained. Energies have no zero-point, thermal or spin–orbit terms, and none is a barrier. Against measurements, r²SCAN+rVV10 overbound atoms on metals by a mean 12% of their bonds (28% for halogens), where RPBE erred by 5%, and its shifts of levels were off by 38%. Both missed our marks."}], "members": [{"member": "bare Ag(100), at 12.0 per nm²", "r²SCAN+rVV10": 0.37, "RPBE": 0.36, "rev-vdW-DF2": 0.29}, {"member": "bare Al(100), at 12.6 per nm²", "r²SCAN+rVV10": -0.17, "RPBE": -0.13, "rev-vdW-DF2": -0.1}, {"member": "bare Au(100), at 11.9 per nm²", "r²SCAN+rVV10": 0.18, "RPBE": 0.17, "rev-vdW-DF2": 0.04}, {"member": "bare Cu(100), at 15.8 per nm²", "r²SCAN+rVV10": 0.18, "RPBE": 0.17, "rev-vdW-DF2": 0.13}, {"member": "bare Ir(100), at 13.6 per nm²", "r²SCAN+rVV10": -0.12, "RPBE": -0.07, "rev-vdW-DF2": -0.16}, {"member": "bare Ni(100), at 16.7 per nm²", "note": "Its own record lists a doubt.", "r²SCAN+rVV10": -0.01, "RPBE": 0.04, "rev-vdW-DF2": 0.04}, {"member": "bare Pd(100), at 13.2 per nm²", "note": "Its own record lists a doubt.", "r²SCAN+rVV10": 0.2, "RPBE": 0.15, "rev-vdW-DF2": 0.12}, {"member": "bare Rh(100), at 13.9 per nm²", "note": "Its own record lists a doubt.", "r²SCAN+rVV10": 0.61, "RPBE": 0.6, "rev-vdW-DF2": 0.47}], "agreement": {"margin": 0.03, "RPBE against r²SCAN+rVV10": {"on_each_member's_sign": {"agree": 7, "disagree": 0, "too_close_to_tell": 1}, "on_each_pair's_order": {"agree": 25, "disagree": 0, "too_close_to_tell": 3}, "mean_difference": 0.00625, "mean_absolute_difference_as_percent_of_the_mean_size": 12.5, "mean_absolute_difference_in_changes_between_members_as_percent_of_their_mean_size": 13.5}, "rev-vdW-DF2 against r²SCAN+rVV10": {"on_each_member's_sign": {"agree": 7, "disagree": 0, "too_close_to_tell": 1}, "on_each_pair's_order": {"agree": 23, "disagree": 1, "too_close_to_tell": 4}, "mean_difference": -0.0513, "mean_absolute_difference_as_percent_of_the_mean_size": 35.3, "mean_absolute_difference_in_changes_between_members_as_percent_of_their_mean_size": 30.1}}}]}